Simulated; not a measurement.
{"formula": "LiInSiO4", "space_group": "Pnma", "property": "refractive index and optical absorption", "method": {"name": "r²SCAN by independent particles, moved to HSE06's gap, without excitons, local fields, phonons or spin–orbit coupling", "program": "dft", "known_error": "In our tests on 54 crystals with direct gaps over 1.2 eV, it missed the refractive index measured below the gap by 3% on average, while Abbe numbers were about a quarter too high, and absorption near the edge was often only half the measured."}, "notes": ["The remaining notes are on the crystal's structure and ground state.", "The gap in r²SCAN is typically 20 to 30% too narrow, by our tests."], "values": {"refractive_index_at_long_wavelengths": 1.72, "electronic_permittivity": 2.97, "refractive_index_at_589_nm": 1.74, "refractive_index_at_589_nm_by_polarisation": {"along a": 1.75, "along b": 1.74, "along c": 1.74}, "birefringence_at_long_wavelengths": 0.016, "birefringence_at_589_nm": 0.017, "abbe_number": 56, "onset_of_direct_absorption_at_1_per_μm_eV": 5.5, "onset_above_band_gap_eV": 0.42, "onset_of_direct_absorption_at_10_per_μm_eV": 6.44, "direct_absorption_at_589_nm_per_μm": 0, "efficiency_of_an_ideal_solar_cell_0.5_μm_thick_by_direct_absorption_percent": 0.0}, "structure": {"cell": {"a": 10.493, "b": 6.073, "c": 4.846}, "sites": [["Li", "4a", 0, 0, 0], ["In", "4c", 0.2246, 0.25, 0.4768], ["Si", "4c", 0.4119, 0.25, 0.922], ["O", "4c", 0.0543, 0.25, 0.7079], ["O", "4c", 0.4031, 0.25, 0.2531], ["O", "8d", 0.1626, 0.5414, 0.2703]], "relaxed_in": "r²SCAN", "starting_structure": "a measured one from the Crystallography Open Database"}, "ground_state": {"method": "r²SCAN", "program": "dft", "energy_above_hull_meV_per_atom": 0, "magnetic_order": "none"}, "notes_on_the_results": {"notes": ["Every transition is moved up by 1.10 eV, which makes the least direct gap 5.10 eV, as in HSE06. That is also its band gap, to within 0.02 eV.", "The transition across r²SCAN's least direct gap, at Γ, is forbidden or nearly so: its Kane energy 2|p|²/m is under 0.01 eV. The first transition at that point whose mean Kane energy is 1 eV or more lies 0.31 eV higher.", "Direct absorption that is under 1 per μm, but can still matter in a thick piece, begins at the least direct gap of 5.10 eV.", "Some polarisation reaches 1 per μm at 5.41 eV, and at 6.11 eV all of them do, a spread of 0.70 eV. By axis, it is first reached at 5.86 eV along a, 5.41 eV along b and 6.11 eV along c.", "Up to 12 eV, the mean ε₂, smoothed, has peaks of 2.4 at 8.2 eV and 3.3 at 10.7 eV.", "The onsets share the error of HSE06's gap. In our tests on crystals other than halides to which it gave 4 to 6 eV, HSE06 missed 14 measured band gaps by 0.4 eV on average, nearly always too narrow, and 28 edges of absorption by as much, either way."]}, "run_times": {"this_property": ["HSE06 single point with band energies (28 atoms, 16 k-points, bands at 4 k-points): 16 s on 16 vCPUs (AMD EPYC).", "r²SCAN single point with independent-particle optics, 2 runs (28 atoms, 60 k-points): 26 s (1 k-point for the optics, 45 empty bands) and 5.5 min (73 empty bands) on 4 vCPUs (AMD EPYC).", "Together these used 28 vCPU-minutes."]}}